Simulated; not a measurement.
{"formula": "C14H15BrN2O4", "space_group": "P2_1", "property": "spin–orbit splittings at the band edges", "method": {"name": "r²SCAN with spin–orbit coupling", "program": "dft", "known_error": "In our tests on 11 semiconductors with no atom heavier than tellurium, r²SCAN's split-off energies were typically 5% under the measured ones (in Carrier and Wei, arXiv:cond-mat/0403409), while its gaps are usually too narrow, and its spin splittings have had only one test against measurement (Sakano et al., arXiv:1205.3005)."}, "notes": ["The bands, and so the gap, were made self-consistent with spin–orbit coupling, with no atom moved.", "Coordinates of k are in the reciprocal axes of the conventional cell.", "The remaining notes are on the crystal's structure and ground state.", "In a crystal of molecules, the gap in r²SCAN+rVV10 was typically 35 to 45% narrower than by G₀W₀ in our tests."], "values": {"r²SCAN_gap_without_the_coupling_eV": 4.22, "r²SCAN_gap_with_the_coupling_eV": 4.21, "valence_top_at": "near k = (0.5, 0, −0.42)", "conduction_bottom_at": "near k = (0, 0.33, 0.5)", "valence_spin_splitting_meV": 0, "valence_spin_splitting_coefficient_α_eV_Å": "under 0.05", "conduction_spin_splitting_meV": 1}, "structure": {"cell": {"a": 8.242, "b": 5.988, "c": 14.705, "beta": 97.76}, "sites": [["C", "2a", 0.017, 0, 0.0783], ["C", "2a", 0.1343, 0.3269, 0.1678], ["C", "2a", 0.1519, 0.5793, 0.5864], ["C", "2a", 0.162, 0.7871, 0.8775], ["C", "2a", 0.1648, 0.7225, 0.5133], ["C", "2a", 0.2032, 0.2059, 0.666], ["C", "2a", 0.2222, 0.367, 0.5899], ["C", "2a", 0.2498, 0.6508, 0.4433], ["C", "2a", 0.3056, 0.2656, 0.7576], ["C", "2a", 0.308, 0.3022, 0.5189], ["C", "2a", 0.3224, 0.4418, 0.4449], ["C", "2a", 0.3279, 0.0609, 0.821], ["C", "2a", 0.4143, 0.1304, 0.9166], ["C", "2a", 0.4233, 0.8914, 0.7791], ["H", "2a", 0.0818, 0.887, 0.1293], ["H", "2a", 0.0997, 0.4262, 0.9496], ["H", "2a", 0.0937, 0.0276, 0.0244], ["H", "2a", 0.0744, 0.1936, 0.6759], ["H", "2a", 0.0826, 0.6331, 0.6404], ["H", "2a", 0.1155, 0.5065, 0.1669], ["H", "2a", 0.1073, 0.8852, 0.51], ["H", "2a", 0.1637, 0.2717, 0.239], ["H", "2a", 0.2369, 0.2876, 0.1312], ["H", "2a", 0.2404, 0.0407, 0.6449], ["H", "2a", 0.2487, 0.3971, 0.7939], ["H", "2a", 0.364, 0.138, 0.5203], ["H", "2a", 0.3879, 0.3869, 0.3898], ["H", "2a", 0.3729, 0.6773, 0.019], ["H", "2a", 0.4271, 0.3246, 0.7474], ["O", "2a", 0.1674, 0.9785, 0.8277], ["O", "2a", 0.2886, 0.6973, 0.9144], ["O", "2a", 0.3385, 0.172, 0.9792], ["O", "2a", 0.4266, 0.6453, 0.0829], ["N", "2a", 0.0102, 0.7121, 0.8779], ["N", "2a", 0.4948, 0.765, 0.7407], ["Br", "2a", 0.2709, 0.8458, 0.343]], "relaxed_in": "r²SCAN+rVV10", "starting_structure": "a measured one from the Crystallography Open Database"}, "ground_state": {"method": "r²SCAN+rVV10", "program": "dft", "energy_above_hull_meV_per_atom": 253, "magnetic_order": "none"}, "notes_on_the_results": {"notes": ["Without the coupling, neither edge is a threefold level that lies clear of the other bands, so no split-off energy is given.", "Spins at the valence edge: the band's two branches lie within 1 meV of each other. Near the zone-boundary point k = (0.5, 0, −0.5) they have no splitting that is linear in k, or one with a coefficient under 0.05 eV Å. The fit gives about 0.047, which is too small to be resolved here.", "Spins at the conduction edge: the band's two branches lie 1.2 meV apart. The edge lies 0.175 Å⁻¹ from the zone-boundary point k = (0, 0.5, 0.5), where time reversal makes them meet, and 82 meV lower than the band there. That is more than the splitting, so the edge has been moved by something else, and no linear coefficient describes it."]}, "run_times": {"this_property": ["r²SCAN single point, 2 runs (72 atoms): 17 s (18 k-points) and 32 s (60 k-points) on 16 vCPUs (Intel Xeon).", "r²SCAN single point with band energies, 3 runs (72 atoms, 18 k-points): from 42 s (bands at 43 k-points) to 48 s (bands at 41 k-points) on 16 vCPUs (Intel Xeon), summing to 2.3 min.", "r²SCAN+SOC single point with band energies (72 atoms, 18 k-points, with a search for the band edges over many further k-points): 2.2 min on 16 vCPUs (AMD EPYC).", "Together these used 85 vCPU-minutes."]}}